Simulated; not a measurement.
{"formula": "TaON", "space_group": "I4_1md", "property": "spin–orbit splittings at the band edges", "method": {"name": "r²SCAN with spin–orbit coupling", "program": "dft", "known_error": "In our tests on 11 semiconductors with no atom heavier than tellurium, r²SCAN's split-off energies were typically 5% under the measured ones (in Carrier and Wei, arXiv:cond-mat/0403409), while its gaps are usually too narrow, and its spin splittings have had only one test against measurement (Sakano et al., arXiv:1205.3005)."}, "notes": ["The bands, and so the gap, were made self-consistent with spin–orbit coupling, with no atom moved.", "Coordinates of k are in the reciprocal axes of the conventional cell.", "The remaining notes are on the crystal's structure and ground state.", "The gap in r²SCAN is typically 20 to 30% too narrow, by our tests."], "values": {"r²SCAN_gap_without_the_coupling_eV": 1.95, "r²SCAN_gap_with_the_coupling_eV": 1.94, "valence_top_at": "near k = (0.01, 0, 0.96)", "conduction_bottom_at": "near k = (0.01, 0, 0.01)", "valence_spin_splitting_meV": 2, "conduction_spin_splitting_meV": 11, "conduction_spin_splitting_coefficient_α_eV_Å": 0.31}, "measured": ["Measured on TaON (phase not stated): band gap 2.4 eV (approximate).", "Measured on TaON (P21/c): band gap 2.29 eV.", "Measured on TaNO (P21/c): band gap 2.4 eV (powder, diffuse reflectance)."], "structure": {"cell": {"a": 3.907, "c": 10.279}, "sites": [["Ta", "4a", 0, 0, 0], ["O", "4a", 0, 0, 0.2279], ["N", "4a", 0, 0, 0.8112]], "relaxed_in": "r²SCAN", "starting_structure": "a calculated one from the Alexandria database"}, "ground_state": {"method": "r²SCAN", "program": "dft", "energy_above_hull_meV_per_atom": 74, "magnetic_order": "none"}, "notes_on_the_results": {"notes": ["Without the coupling, neither edge is a threefold level that lies clear of the other bands, so no split-off energy is given.", "Spins at the valence edge: the band's two branches lie 1.5 meV apart. The edge lies 0.025 Å⁻¹ from the zone-boundary point k = (0, 0, 1), where time reversal makes them meet, and 1.9 meV higher than the band there. That is more than the splitting, so the edge has been moved by something else, and no linear coefficient describes it.", "Spins at the conduction edge: the band's two branches lie 11 meV apart. The edge lies 0.018 Å⁻¹ from Γ, where time reversal makes them meet, and 1.3 meV lower than the band there. Near Γ they part by 2αk, with a linear coefficient α of 0.31 eV Å across [0 0 1] and next to nothing along it. The spins circle round the point at right angles to k, in Rashba's pattern. Their component along any one axis makes up at most 50% of their squared length, with each direction of k weighted by its splitting squared. Rashba's pattern makes up 100% of the spins' squared length, with the same weights.", "The remaining notes are on the crystal's structure and ground state.", "The crystal lies 74 meV per atom above another structure of this formula, a measured one (COD 1525454) in space group P2_1/c."]}, "run_times": {"this_property": ["r²SCAN+SOC single point with band energies (6 atoms, 128 k-points, with a search for the band edges over many further k-points): 8 s on 16 vCPUs (AMD EPYC)."]}}